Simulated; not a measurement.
{"formula": "Au7Al2Sn2", "space_group": "P-1", "property": "Mössbauer parameters", "of": {"nucleus": "119Sn"}, "method": {"name": "r²SCAN", "program": "dft", "known_error": "In our tests its isomer shifts missed 27 measured ones by 0.12 mm/s on average, and its splittings were typically a quarter off, and too large for tin(II)."}, "notes": ["The parameters are for atoms at rest. Velocities are for the γ ray of 23.87 keV. The splitting has the sign of eQVzz, for the excited level's tabulated quadrupole moment Q of −132 mb (Stone, IAEA, INDC(NDS)-0833, 2021).", "The isomer shift is against CaSnO₃ or SnO₂, from the density at the nucleus by a straight line that is fitted to the measured shifts of 27 sites. How well it ranks similar crystals hasn't been tested.", "Spin–orbit coupling is left out, which can move the gradients at and beside Au and Sn. In our tests it moved some heavy elements' by next to nothing, and Bi's in Bi₂Se₃ by over half.", "Where the asymmetry is near 1, the signs and Vzz's axis say little."], "structure": {"cell": {"a": 5.468, "b": 6.193, "c": 7.172, "alpha": 112.1, "beta": 93.76, "gamma": 104.26}, "sites": [["Au", "1a", 0, 0, 0], ["Au", "2i", 0.091, 0.284, 0.4236], ["Au", "2i", 0.2439, 0.4765, 0.0283], ["Au", "2i", 0.3816, 0.0936, 0.6792], ["Al", "2i", 0.1177, 0.8317, 0.293], ["Sn", "2i", 0.4367, 0.6784, 0.7381]], "relaxed_in": "r²SCAN", "starting_structure": "a calculated one from the Alexandria database"}, "values": {"sites": {"Sn": {"isomer_shift_mm_per_s": 2.53, "quadrupole_splitting_mm_per_s": -0.52, "Vzz_1e21_V_per_m2": 5.6, "asymmetry": 0.87, "Vzz_axis": "at 81° to its shortest bond (to Au)"}}}, "ground_state": {"method": "r²SCAN", "program": "dft", "energy_above_hull_meV_per_atom": 62, "magnetic_order": "none"}, "notes_on_the_results": {"notes": ["By Löwdin's projections, Sn's valence shell holds 1.73 s and 2.64 p electrons, of which the p orbital along the axis of Vzz holds 0.81 electrons, and the two across it 0.91 each on average. These counts move charge from anions to cations, so they compare only between sites with like neighbours, and to about 0.03 electron. In our tests an imbalance of under 0.2 electron followed the gradient poorly. In a few test crystals an s electron was worth about +3.6 mm/s of shift, and a p electron −0.4."]}, "run_times": {"this_property": ["r²SCAN single point with electric field gradients, 2 runs (11 atoms): 20 s (432 k-points) and 37 s (960 k-points) on 16 vCPUs (AMD EPYC).", "r²SCAN single point (11 atoms, 432 k-points): 27 s on 16 vCPUs (AMD EPYC).", "Together these used 22 vCPU-minutes."]}}